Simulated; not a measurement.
{"fragment": "N(CH3)2", "formula": "C2H6N", "covered_by": "N*, 20 in the cell, or 14.8 a nm²", "face": "Mo₃Si(110)", "about": "Part of a network of reactions for the thermal atomic layer deposition of Mo3Si on itself. The slab was cut from the crystal at rev-vdW-DF2's lattice (a = 4.891 Å), and is 6.7 Å thick, with its lowest 44% of atoms held and Si outermost. In rev-vdW-DF2 it had the lowest surface energy of 15 endings of 5 low-index faces that aren't polar, each in its smallest cell, at chemical potentials midway between those of the film's equilibria with its two neighbouring solids. In rev-vdW-DF2's tests of this slab with Cl, CO and an adatom, a finer k-mesh than the energies' moved an energy of adsorption by up to 0.008 eV (0.5%), a wider cell (where the site was the same) by 0.005 eV (0.3%), and more held layers by 0.05 eV (3.1%), where the percentages are of those energies' mean size.", "method": "Plane-wave PAW DFT in our DFT code. rev-vdW-DF2 made the structures and vibrations, from starts that learned potentials proposed, and r²SCAN+rVV10, optB88-vdW and RPBE are single points on those structures. optB88-vdW is close kin to rev-vdW-DF2, so their agreement shows little. RPBE has no dispersion, so it binds large fragments too weakly, to the slab and to each other. A star marks what is adsorbed. Energies are electronic, with no zero-point energy unless they say so. PET-MAD ran with D3 dispersion. The slab is Mo48Si24, with its lowest 32 atoms held, in a cell of 1.35 nm² by 25 Å, with a dipole correction. Its k-mesh is 2×2 shifted for structures and 3×3 shifted for energies, which are extrapolated from a Gaussian smearing of 0.2 eV. Each energy had a search for lower electronic states. rev-vdW-DF2's also tested for a magnet, and the other methods have spin only where it found one. In a bond or a structure the slab's atoms are marked (s) and the layer's (l), and z is from the slab's highest atom under the layer alone. Atoms count as bonded within 1.22 times the sum of their covalent radii plus 0.1 Å, and hollows of different stacking aren't told apart. Wavenumbers are with the slab held still, so by the reduced mass the stretch of a bond to one of its atoms is too low, by up to about half where that atom is much the lighter. The layer is held still too, so the stretch of a heavy atom's bond to one of its light atoms can be several times too low. The layer's copies are spectators, and whatever the equation names is added to them. Every structure has that same count, which stay whole on the slab but are arranged anew, and its energy is taken against the layer alone, as its own search arranged it, which needn't be the lowest way. What is added can squeeze the spectators into the rest of a small cell, which can cost more than on a wide face at this coverage. Only a metal atom that is added, bare or in a complex, may bond to spectators, and not if one of its ligands is their like. Any other bond to one counts as another species, and so as another step. Whether such a layer would form, or last at a process's temperature, isn't tested here.", "the_layer_alone_in_rev-vdW-DF2": {"copies_by_their_bonds": {"N to 2 Mo and 2 Si": 5, "N to 1 Mo and 1 Si": 5, "N to 4 Mo": 3, "N to 2 Mo and 1 Si": 2, "N to 4 Mo and 1 Si": 2, "N to 3 Mo and 1 Si": 2, "N to 1 Mo and 2 Si": 1}, "copies_under_a_slab_atom": 4, "it_rebuilds_the_face": "It moves atoms of the slab by up to about 1.5 Å."}, "known_errors": ["Against 9 binding energies of H, O and small molecules on Ru, Rh and Ir, derived from measurements, the mean absolute error was 0.33 eV (29% of the mean size) in rev-vdW-DF2, 0.49 (43%) in r²SCAN+rVV10, 0.33 (29%) in optB88-vdW and 0.29 (25%) in RPBE. In rev-vdW-DF2, all of them were too strong. RPBE's error is mostly that of NH₃ and two alkanes, which it binds too weakly or not at all. In rev-vdW-DF2, 7 differences between them of over 0.2 eV (0.61 on average) were 25% off, and 100% had the right sign. So rev-vdW-DF2 missed our pass mark (0.2 eV and 25%, with differences under 50% off and 85% right in sign). Trends between faces are barely tested. No measured case had a halogen, a precursor or a large ligand, or was on Mo or a compound.", "That check is of clean faces. Among spectators only two values were checked, water's binding among O on Ru and CO's barrier to burning among O on Rh (with 0.44 of a layer, against the measured 0.5), and the mean absolute error was 0.18 eV (20% of the mean size) in rev-vdW-DF2, 0.33 (37%) in r²SCAN+rVV10, 0.18 (21%) in optB88-vdW and 0.27 (30%) in RPBE. These are too few for a pass.", "A lower arrangement may exist. A fragment that is no step's reactant has seldom had such a start.", "Of 161 random states and tops on covered faces, a search twice as long from another seed found one lower by over 0.1 eV for 29 (18%), by 1.12 eV at most, and only a higher one for 25. It found one for 1 of the 2 that had none.", "In 14 random cases with no spin in the narrower cells, VASP's r²SCAN+rVV10 gave the saddles' heights over their two ends within 0.008 eV of this program's on average (1.0% of their mean size), and 0.04 eV at worst."], "search": "The learned potential PET-MAD relaxed 120 starts, and then 96 changes to the lowest. Some were set aside, as two spectators came within bonding distance (57 starts); it broke up (6 starts); it bonded to a spectator (3 starts). Another learned potential relaxed the lowest again. DFT relaxed 5 of the proposed structures. The given state is from one that was taken from the path of a step.", "reaction": "2 CH4(g) + NH3(g) → N(CH3)2* + 2.5 H2(g)", "its_energy_eV": {"covered": {"r²SCAN+rVV10": -0.22, "optB88-vdW": -0.34, "RPBE": 0.8, "signs": "differ, but only by RPBE's"}, "clean": {"rev-vdW-DF2": 0.97, "r²SCAN+rVV10": 1.2, "optB88-vdW": 0.92, "RPBE": 2.16}}, "rise_from_the_clean_face_eV": {"rev-vdW-DF2": -1.17, "r²SCAN+rVV10": -1.41, "optB88-vdW": -1.26, "RPBE": -1.35, "range": "0.24 eV, 18% of their mean size (0.24 eV without RPBE)", "signs": "agree"}, "in_rev-vdW-DF2": {"bonded": "N to 1 Si", "bonded_on_the_clean_face": "N to 1 Mo and 1 Si", "bonds_to_the_slab_Å": {"N5–Si(s)": [1.69]}, "own_bonds_Å": {"C1–H2": 1.1, "C1–H3": 1.1, "C1–H4": 1.1, "C1–N5": 1.46, "N5–C6": 1.46, "C6–H7": 1.1, "C6–H8": 1.1, "C6–H9": 1.1}, "bader_charge_e": -0.72, "bader_charges_e": {"C1": 0.34, "H2": 0.0, "H3": 0.01, "H4": 0.02, "N5": -1.48, "C6": 0.36, "H7": 0.0, "H8": 0.02, "H9": 0.01}, "work_function_eV": {"the_layer_alone": 5.28, "with_it": 4.86}, "to_the_nearest_spectators_Å": ["H4–N(l) 2.62", "N5–N(l) 2.86", "N5–N(l) 2.93"], "structure_Å": "C1 0.00 0.00 2.08; H2 -0.69 0.28 2.89; H3 1.03 0.12 2.45; H4 -0.14 0.71 1.25; N5 -0.25 -1.37 1.64; C6 -0.07 -2.36 2.69; H7 -0.67 -2.09 3.57; H8 0.99 -2.44 2.99; H9 -0.40 -3.36 2.35; Si(s) -0.64 -1.70 0.03; N(l) -0.01 2.21 -0.89; N(l) -2.11 -0.95 -0.49; N(l) -0.83 -3.39 -0.39"}, "notes_on_the_results": {"doubts": ["N(CH3)2*, with the layer, moves an atom of the slab by about 2.01 Å, so it doesn't simply lie on the face as that was cut."]}, "run_times": ["a search for a fragment's layers with the learned potential PET-MAD (100 atoms): 3,204 s on 16 vCPUs (AMD EPYC).", "anneals by molecular dynamics, and relaxations with a learned potential, and not DFT (92 atoms): 135 s on one shared H100.", "relaxations with a learned potential, and not DFT, 2 runs (92 to 101 atoms): 2 s each on one shared H100.", "rev-vdW-DF2 relaxation of a slab in our DFT code, 10 runs (92 to 101 atoms): 107 to 604 s each on 16 vCPUs (AMD EPYC, Intel Xeon).", "rev-vdW-DF2 single point on a slab in our DFT code, with a search for lower electronic states, 6 runs (92 to 101 atoms): 40 to 1,059 s each on 16 vCPUs (AMD EPYC, Intel Xeon).", "a search for a fragment's poses with the learned potential PET-MAD (81 atoms): 355 s on 16 vCPUs (AMD EPYC).", "a search for a fragment's poses among spectators with the learned potential PET-MAD (101 atoms): 1,482 s on 16 vCPUs (Intel Xeon).", "r²SCAN+rVV10 single point on a slab in our DFT code, with a search for lower electronic states, 3 runs (92 to 101 atoms): 236 to 557 s each on 16 vCPUs (AMD EPYC, Intel Xeon).", "optB88-vdW single point on a slab in our DFT code, with a search for lower electronic states, 3 runs (92 to 101 atoms): 52 to 55 s each on 16 vCPUs (AMD EPYC).", "RPBE single point on a slab in our DFT code, with a search for lower electronic states, 3 runs (92 to 101 atoms): 74 to 99 s each on 16 vCPUs (AMD EPYC, Intel Xeon).", "rev-vdW-DF2 force constants of an adsorbate by finite differences in our DFT code, 2 runs (101 atoms): 621 to 1,031 s each on 16 vCPUs (Intel Xeon)."]}